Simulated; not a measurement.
{"material": "amorphous Al₀.₇Ge₀.₃O₁.₆₅ on 4H-SiC", "family": "amorphous insulators on GaN and silicon carbide", "design": {"channel": "4H-SiC", "host": "Al", "guest": "Ge", "share": 0.3, "nitrogen": 0}, "what": "one cell of amorphous Al₀.₇Ge₀.₃O₁.₆₅", "formula": "Al32Ge14O76", "method": "Quenched from the melt with the learned potential PET-MAD, which also gave the vibrations, and relaxed with its cell in r²SCAN (our DFT code). The gap with vibrations is from one snapshot, so its difference from the gap at rest is noisy. A gap is at Γ. It passes over one filled level for every 20 anions, and up to as many empty ones that are spread over fewer than ten atoms. Our DFT code is version 0.2.0, and VASP is version 6.6.1, in our patched build r10. PET-MAD gives forces in two ways, as the gradient of its energy and by a quicker direct prediction, which needn't agree with it. This cell was quenched with the gradient, and the glasses in the method's own check against measurements with the direct forces. The optical permittivity is from r²SCAN in VASP.", "check_against_measurements": {"summary": "Barriers for holes were compared with 18 photoemission values from three groups, mostly of simple oxides on GaN. A change of insulator within one group's values was 0.63 eV off, against 1.03 eV for predicting no change, but among the metal oxides alone it was hardly better than predicting no change. Barriers for electrons failed the same check (1.6 eV off, no better than no change), and oxynitrides, the interface's own dipole and the other properties are unchecked.", "properties": {"barrier for holes": {"bar": "missed, with an error in a change of 0.63 eV, where 0.5 was allowed and predicting no change gives 1.03", "least_change_taken_as_resolved": "0.65 eV"}}, "failed": {"barrier for electrons": "an error in a change of 1.63 eV, against a bar of 0.50 and 1.60 for predicting no change"}}, "known_limit": "Against 12 measured cases on GaN and SiC, ten of this method's conduction edges were within about 0.8 eV, as often high as low. MgO's was about 3 eV too low, and that of an oxide of Al and Ti 1.5 eV too high. So a change in the barrier for electrons between insulators was no better than predicting none.", "caveats": ["By our own rule, a cell is partly crystallised if its cations' strongest Bragg peak is over half a perfect crystal's. Glassy ones have 0.15 to 0.4 of it, and some lie between.", "The hybrid's gaps of these glasses can miss those of real films by about 2 eV either way. Silica's is 9.9 eV against a measured 8.9 (Afanas'ev and Stesmans, 2000), and MgO's barriers on GaN are 2.3 eV for holes and 0.1 for electrons, against a measured 1.2 and 2.8 (Supardan and colleagues, 2019)."], "quench_ps": 13.8, "partly_crystallised": false, "density_g_cm3": 2.945, "optical_permittivity_zz": 2.468, "gap_ev": {"r2scan": 3.782, "hse06": 4.926, "dielectric_dependent_pbe0": 7.266, "dielectric_dependent_pbe0_with_vibrations": 6.927}, "cations": {"Al": {"anions_around": 4.281, "median_bond_angstrom": 1.802}, "Ge": {"anions_around": 4.0, "median_bond_angstrom": 1.747}}, "largest_force_left_ev_angstrom": 0.027, "structure_from_learned_potential": {"lattice_angstrom": [[12.068, 0.0, 0.0], [0.0, 12.068, 0.0], [0.0, 0.0, 12.068]], "sites_fractional": [["Al", 0.6062, 0.8139, 0.0947], ["Al", 0.7635, 0.2367, 0.5791], ["O", 0.4321, 0.2043, 0.6371], ["Al", 0.4997, 0.299, 0.5589], ["O", 0.8224, 0.1819, 0.6965], ["O", 0.0901, 0.7177, 0.9532], ["O", 0.8702, 0.3503, 0.2691], ["Ge", 0.1518, 0.8066, 0.6235], ["Ge", 0.4883, 0.0864, 0.697], ["O", 0.5767, 0.3255, 0.8282], ["Al", 0.4387, 0.5044, 0.2334], ["O", 0.5171, 0.5539, 0.7549], ["Al", 0.4081, 0.7175, 0.4171], ["O", 0.1471, 0.6285, 0.1976], ["O", 0.451, 0.8717, 0.4375], ["O", 0.9445, 0.515, 0.4104], ["Al", 0.7127, 0.9956, 0.5926], ["Ge", 0.7923, 0.6302, 0.6879], ["O", 0.6698, 0.9532, 0.3439], ["Ge", 0.1598, 0.5399, 0.6658], ["O", 0.6443, 0.317, 0.5908], ["O", 0.878, 0.6793, 0.5874], ["O", 0.1187, 0.3942, 0.256], ["O", 0.6753, 0.54, 0.9302], ["O", 0.486, 0.4927, 0.9793], ["Ge", 0.9308, 0.9442, 0.5917], ["O", 0.0707, 0.9714, 0.9032], ["O", 0.0556, 0.3293, 0.9381], ["Al", 0.3806, 0.3931, 0.0207], ["O", 0.5632, 0.7414, 0.9691], ["O", 0.8222, 0.3697, 0.9268], ["Al", 0.1545, 0.2606, 0.3124], ["Al", 0.8443, 0.4055, 0.3954], ["O", 0.6584, 0.9461, 0.0792], ["O", 0.1767, 0.8216, 0.7655], ["Al", 0.7213, 0.8313, 0.4245], ["O", 0.3202, 0.0887, 0.4562], ["O", 0.7331, 0.7333, 0.7764], ["Al", 0.8266, 0.2312, 0.2107], ["Al", 0.0895, 0.4538, 0.3967], ["O", 0.924, 0.5908, 0.9869], ["O", 0.1342, 0.666, 0.6001], ["O", 0.4416, 0.6898, 0.5577], ["Al", 0.5947, 0.7768, 0.8322], ["O", 0.4611, 0.6023, 0.3433], ["Al", 0.348, 0.9608, 0.5072], ["O", 0.2004, 0.5406, 0.3999], ["Ge", 0.3933, 0.1605, 0.3561], ["O", 0.6949, 0.4192, 0.4061], ["O", 0.8478, 0.7535, 0.3748], ["O", 0.6278, 0.7309, 0.3801], ["O", 0.0042, 0.926, 0.3207], ["O", 0.2793, 0.401, 0.9226], ["Al", 0.605, 0.3207, 0.3234], ["O", 0.9871, 0.0014, 0.1071], ["Al", 0.5685, 0.6832, 0.2571], ["O", 0.8825, 0.2055, 0.0784], ["O", 0.533, 0.3987, 0.2342], ["O", 0.0121, 0.0492, 0.6508], ["Al", 0.1852, 0.4882, 0.1667], ["Al", 0.7332, 0.0848, 0.3544], ["Al", 0.5083, 0.8262, 0.5991], ["O", 0.7002, 0.5475, 0.6223], ["Al", 0.989, 0.6339, 0.8603], ["O", 0.6602, 0.1433, 0.9503], ["Ge", 0.9626, 0.7926, 0.2864], ["Al", 0.8115, 0.861, 0.8142], ["O", 0.4365, 0.968, 0.6257], ["O", 0.0477, 0.7129, 0.3796], ["O", 0.8218, 0.9403, 0.6923], ["O", 0.4631, 0.1051, 0.8398], ["O", 0.9463, 0.1523, 0.881], ["O", 0.9454, 0.7809, 0.8192], ["O", 0.8625, 0.1026, 0.2811], ["O", 0.4909, 0.4495, 0.553], ["O", 0.7258, 0.1221, 0.4955], ["O", 0.0908, 0.1432, 0.2655], ["O", 0.2983, 0.2499, 0.299], ["O", 0.4902, 0.6094, 0.1488], ["O", 0.5022, 0.2545, 0.4161], ["O", 0.2871, 0.755, 0.3555], ["Al", 0.6384, 0.4556, 0.5379], ["O", 0.6656, 0.9061, 0.8507], ["Ge", 0.5321, 0.2112, 0.9136], ["Ge", 0.5592, 0.4658, 0.8568], ["Ge", 0.9578, 0.1593, 0.7317], ["O", 0.2985, 0.5156, 0.6709], ["O", 0.0717, 0.4616, 0.5824], ["Ge", 0.9265, 0.2816, 0.9637], ["Ge", 0.9938, 0.0455, 0.2406], ["O", 0.4997, 0.7879, 0.7348], ["O", 0.8723, 0.5608, 0.7896], ["O", 0.6288, 0.0706, 0.6824], ["O", 0.4737, 0.0625, 0.2878], ["O", 0.0207, 0.8392, 0.5702], ["O", 0.1157, 0.515, 0.0408], ["O", 0.6909, 0.2092, 0.2773], ["O", 0.0422, 0.2659, 0.6923], ["O", 0.4553, 0.2667, 0.0187], ["Al", 0.5808, 0.6069, 0.0372], ["Al", 0.1819, 0.6664, 0.3356], ["O", 0.0897, 0.3091, 0.4399], ["O", 0.2435, 0.8777, 0.5484], ["Ge", 0.0788, 0.8365, 0.8692], ["O", 0.8731, 0.323, 0.5198], ["Al", 0.819, 0.5115, 0.9232], ["O", 0.8294, 0.9461, 0.4881], ["Al", 0.9345, 0.6566, 0.4585], ["Al", 0.0184, 0.3276, 0.5663], ["Al", 0.5241, 0.9296, 0.3148], ["Al", 0.0459, 0.6452, 0.0813], ["O", 0.1, 0.5398, 0.8065], ["O", 0.5189, 0.8257, 0.2125], ["O", 0.6466, 0.867, 0.5559], ["O", 0.838, 0.9646, 0.928], ["O", 0.6716, 0.6882, 0.1386], ["Al", 0.9607, 0.033, 0.973], ["Ge", 0.6942, 0.0043, 0.9554], ["O", 0.3263, 0.4517, 0.1502], ["Al", 0.4307, 0.5619, 0.636], ["Al", 0.1449, 0.4399, 0.9199], ["O", 0.9618, 0.7435, 0.1544]]}, "structure_after_r2scan": {"lattice_angstrom": [[12.063, 0.111, 0.182], [0.111, 11.927, -0.351], [0.182, -0.351, 12.15]], "sites_fractional": [["Al", 0.592, 0.8273, 0.0906], ["Al", 0.7665, 0.237, 0.57], ["O", 0.4362, 0.2158, 0.65], ["Al", 0.5044, 0.3016, 0.5663], ["O", 0.8297, 0.16, 0.667], ["O", 0.0807, 0.724, 0.9619], ["O", 0.8744, 0.3373, 0.2626], ["Ge", 0.156, 0.8051, 0.6293], ["Ge", 0.4935, 0.0964, 0.7022], ["O", 0.5795, 0.3312, 0.8254], ["Al", 0.4442, 0.4962, 0.2326], ["O", 0.5344, 0.5583, 0.7421], ["Al", 0.4031, 0.7235, 0.4201], ["O", 0.1525, 0.6536, 0.1918], ["O", 0.4512, 0.8731, 0.4408], ["O", 0.9465, 0.5074, 0.4105], ["Al", 0.7243, 0.004, 0.5965], ["Ge", 0.797, 0.6263, 0.6903], ["O", 0.6718, 0.9434, 0.3417], ["Ge", 0.1683, 0.5424, 0.6684], ["O", 0.6494, 0.3244, 0.5961], ["O", 0.9045, 0.6684, 0.6085], ["O", 0.1185, 0.3799, 0.2402], ["O", 0.6744, 0.5419, 0.9232], ["O", 0.4727, 0.52, 0.9623], ["Ge", 0.9377, 0.9402, 0.5978], ["O", 0.0574, 0.9812, 0.9054], ["O", 0.0517, 0.3313, 0.931], ["Al", 0.3749, 0.4169, 0.0094], ["O", 0.5495, 0.7471, 0.9669], ["O", 0.815, 0.3688, 0.9487], ["Al", 0.1535, 0.2486, 0.298], ["Al", 0.8462, 0.3976, 0.3903], ["O", 0.6327, 0.9637, 0.0799], ["O", 0.161, 0.8033, 0.7731], ["Al", 0.7154, 0.8252, 0.424], ["O", 0.3188, 0.091, 0.4646], ["O", 0.7296, 0.7328, 0.7781], ["Al", 0.8299, 0.215, 0.2058], ["Al", 0.0902, 0.4467, 0.3809], ["O", 0.9243, 0.587, 0.9851], ["O", 0.1604, 0.6624, 0.5914], ["O", 0.4476, 0.6926, 0.5534], ["Al", 0.5884, 0.7802, 0.8316], ["O", 0.446, 0.6203, 0.3204], ["Al", 0.3471, 0.9663, 0.5189], ["O", 0.2, 0.5331, 0.3503], ["Ge", 0.3921, 0.158, 0.364], ["O", 0.6956, 0.4071, 0.4028], ["O", 0.8467, 0.7486, 0.3959], ["O", 0.629, 0.724, 0.3712], ["O", 0.0092, 0.9129, 0.32], ["O", 0.2761, 0.4064, 0.9136], ["Al", 0.601, 0.3071, 0.3291], ["O", 0.9756, 0.9767, 0.1043], ["Al", 0.5743, 0.681, 0.2469], ["O", 0.8942, 0.1851, 0.0683], ["O", 0.5061, 0.3747, 0.2615], ["O", 0.0255, 0.0389, 0.6607], ["Al", 0.1866, 0.4989, 0.1817], ["Al", 0.7309, 0.0783, 0.3494], ["Al", 0.5132, 0.8325, 0.6008], ["O", 0.7154, 0.5618, 0.5942], ["Al", 0.9841, 0.6359, 0.8625], ["O", 0.6578, 0.1577, 0.9562], ["Ge", 0.9565, 0.7794, 0.2973], ["Al", 0.8066, 0.8636, 0.8187], ["O", 0.4452, 0.9767, 0.6268], ["O", 0.0436, 0.7019, 0.3836], ["O", 0.8257, 0.9333, 0.697], ["O", 0.4648, 0.1147, 0.8457], ["O", 0.9344, 0.1548, 0.8691], ["O", 0.9366, 0.7807, 0.831], ["O", 0.8634, 0.091, 0.2781], ["O", 0.4948, 0.4525, 0.5482], ["O", 0.715, 0.1248, 0.4874], ["O", 0.093, 0.1254, 0.2541], ["O", 0.2973, 0.2386, 0.3005], ["O", 0.5474, 0.56, 0.1542], ["O", 0.5044, 0.2429, 0.4277], ["O", 0.2714, 0.7643, 0.3917], ["Al", 0.6421, 0.4567, 0.5355], ["O", 0.6579, 0.9109, 0.8536], ["Ge", 0.5333, 0.2255, 0.9156], ["Ge", 0.5578, 0.4748, 0.8487], ["Ge", 0.9598, 0.1588, 0.7237], ["O", 0.3084, 0.5206, 0.678], ["O", 0.0898, 0.4605, 0.5762], ["Ge", 0.9256, 0.2804, 0.9606], ["Ge", 0.9955, 0.0258, 0.236], ["O", 0.4987, 0.7926, 0.7328], ["O", 0.8676, 0.5525, 0.7909], ["O", 0.6345, 0.0796, 0.6888], ["O", 0.475, 0.0573, 0.2913], ["O", 0.0289, 0.8316, 0.5671], ["O", 0.1143, 0.5136, 0.0528], ["O", 0.6913, 0.198, 0.2693], ["O", 0.0313, 0.2728, 0.6836], ["O", 0.4569, 0.2945, 0.0189], ["Al", 0.5861, 0.6142, 0.0301], ["Al", 0.1813, 0.6764, 0.3326], ["O", 0.0879, 0.3056, 0.4274], ["O", 0.2495, 0.8968, 0.588], ["Ge", 0.0683, 0.8411, 0.8806], ["O", 0.8747, 0.3236, 0.5144], ["Al", 0.8183, 0.5096, 0.925], ["O", 0.841, 0.9586, 0.4968], ["Al", 0.9366, 0.6513, 0.4701], ["Al", 0.0207, 0.3317, 0.5585], ["Al", 0.5236, 0.9254, 0.3191], ["Al", 0.0443, 0.6477, 0.0844], ["O", 0.0996, 0.5419, 0.8066], ["O", 0.508, 0.8214, 0.2125], ["O", 0.6519, 0.8717, 0.5556], ["O", 0.8256, 0.9734, 0.9356], ["O", 0.6695, 0.709, 0.1231], ["Al", 0.9454, 0.0448, 0.985], ["Ge", 0.6818, 0.0145, 0.9593], ["O", 0.3295, 0.4718, 0.1444], ["Al", 0.4365, 0.5708, 0.6347], ["Al", 0.1406, 0.4436, 0.9231], ["O", 0.9401, 0.721, 0.169]]}, "run_times": ["r²SCAN and HSE06 on the channel's crystal in our DFT code (8 atoms): 8 s on 16 vCPUs (Intel Xeon).", "melt and quench of the insulator on the channel with PET-MAD, 10 runs (294 atoms): 776 to 1,284 s each on 16 vCPUs (AMD EPYC, Intel Xeon).", "r²SCAN relaxation of the stack in our DFT code, 10 runs (390 atoms): 145 to 446 s each on 16 vCPUs (AMD EPYC, Intel Xeon).", "melt, quench and vibrations of the glass with PET-MAD, on its energy's gradient, 6 runs (122 atoms): 2,805 to 4,140 s each on 4 vCPUs (AMD EPYC, Intel Xeon).", "r²SCAN relaxation of the glass in our DFT code, 6 runs (122 atoms): 153 to 290 s each on 16 vCPUs (AMD EPYC, Intel Xeon).", "levels of the glass in our DFT code, once with HSE06 and twice with dielectric-dependent PBE0, 6 runs (122 atoms): 245 to 768 s each on 16 vCPUs (AMD EPYC, Intel Xeon)."]}